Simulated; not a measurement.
{"conductor": "Ru (hcp)", "boundary": "(50-51)[1-210] symmetric tilt boundary", "disorientation_deg": 13, "series": ["The resistance of grain boundaries in Ru (hcp): symmetric tilt about [1-210]", "The resistance of the (50-51)[1-210] symmetric tilt boundary in hcp conductors"], "method": "Landauer transmission at zero bias between two semi-infinite perfect crystals, from plane-wave PAW DFT in our DFT code, in r²SCAN, PBEsol and LAK (the meta-GGA of Lebeda, Aschebrock and Kümmel), all on one structure. The junction's potential comes from a slab of 259 atoms, with about 15 Å or more of each crystal, k-points that span 38 Å or more, a Gaussian smearing of 0.1 eV and no search for lower electronic states. Each crystal's potential comes from a bulk run of its own. The plane waves fade out smoothly around 450 eV in r²SCAN, 360 eV in PBEsol and 570 eV in LAK. The conductance per area, G, is averaged over the electrons' energies at 300 K, with the atoms at rest, and is summed over 453 inequivalent k-points in r²SCAN, which the program refined. With G₁ and G₂ the perfect crystals' ballistic conductances, the specific resistance is 1/G − (1/G₁ + 1/G₂)/2, a formula that takes the arriving electrons' directions to be randomised. 1 fΩ m² is 10⁻¹⁵ Ω m². In r²SCAN, PBEsol and LAK we left out the program's second self-consistent run, at 300 K and on refined k-points.", "structure_found_by": "The clean boundary is flat, ordered and at 0 K. 2,627 trials on interatomic potentials, ranked by the learned potential PET-MAD, proposed its forms. r²SCAN relaxed the best in a periodic bicrystal, whose boundaries are about 19 Å apart, and this is the lowest that ended soundly, or the simplest that ties with it. It was then set between two perfect crystals at r²SCAN's lattice, which were held at the offset of that bicrystal's grains, and r²SCAN relaxed the 31 Å between them again, in a slab with about 7 Å or more of each.", "tests": "On 15 ordered grain boundaries in 11 conductors, 25 Å of each crystal in the slab changed the resistance by at most 0.5%. Relaxing a region about 10 Å thicker around each of those boundaries changed its resistance by at most 2%. As a second code, SIESTA with TBtrans repeated 200 of our smaller ordered boundaries in PBEsol, on the same structures and by the same formula. Of those, 95 had a guest, and 183 were drawn at random. It gave no result on 2 more. Our DFT code's whole resistance differed from SIESTA's by a median 1.3%, and by at most 20%.", "lab_check": "This method missed its lab check. As a share of what measured polycrystals show for each boundary crossed, which is itself uncertain by up to twofold, the median resistance of clean coincidence boundaries was about 90% in Al, 20% in Cu and 20% in Ni. Against less certain measurements it was about 50% in Au and 80% in Mo. Aluminium's coherent twin resisted 9 times as much as in its one measurement, in each of two programs. Earlier studies by this method missed too, as real boundaries in bulk metals resisted more than the calculated ones.", "doubts": ["Some of these results are doubtful; see the notes after them."], "results": {"r²SCAN": {"specific_resistance_fOhm_m2": 0.505, "conductance_per_fOhm_m2": 0.8308, "perfect_crystal's_ballistic_conductance_per_fOhm_m2": 1.43, "percent_of_channels_reflected": 42.0, "program's_estimate_of_the_k_sum's_error_in_the_conductance_percent": 0.9}, "PBEsol": {"specific_resistance_fOhm_m2": 0.507, "conductance_per_fOhm_m2": 0.8263, "perfect_crystal's_ballistic_conductance_per_fOhm_m2": 1.42, "percent_of_channels_reflected": 41.9, "program's_estimate_of_the_k_sum's_error_in_the_conductance_percent": 0.9}, "LAK": {"specific_resistance_fOhm_m2": 0.508, "conductance_per_fOhm_m2": 0.83, "perfect_crystal's_ballistic_conductance_per_fOhm_m2": 1.44, "percent_of_channels_reflected": 42.2, "program's_estimate_of_the_k_sum's_error_in_the_conductance_percent": 0.8}}, "range_across_methods_as_percent_of_their_mean": 0.5, "resistivity_that_one_such_boundary_across_a_line_every_10_nm_would_add_uOhm_cm": {"r²SCAN": 5.05, "PBEsol": 5.07, "LAK": 5.08}, "copper_calculated_likewise": {"boundary": "Σ5 (210)[001] symmetric tilt boundary", "specific_resistance_fOhm_m2": {"r²SCAN": 0.142, "PBEsol": 0.14, "LAK": 0.146}, "this_boundary's_over_that": {"r²SCAN": 3.6, "PBEsol": 3.6, "LAK": 3.5}}, "the_boundary": {"about": "In r²SCAN, for the clean boundary in the periodic bicrystal. A bond joins atoms within 3.24 Å. An atom is disturbed if its neighbours lie, as a root mean square, over a tenth of the shortest bond from their places in either grain.", "lattice_constants_A": [2.704, 2.704, 4.262], "energy_J_m2": 1.692, "excess_volume_A3_per_A2": 0.22, "repeat's_area_A2": 58.0, "the_boundary's_plane_is": "no mirror or glide plane", "disturbed_atoms_per_nm2": 25.9, "net_bonds_missing_per_nm2": 5.2, "shortest_distances_A": {"bicrystal": {"Ru–Ru": 2.43}, "bulk": {"Ru–Ru": 2.64}}}, "its_electrons": {"method": "r²SCAN", "percent_reflected_at_0.15_eV_below_the_Fermi_level_at_it_and_0.15_eV_above": [42, 42, 41], "least_and_most_Bader_charge_e": {"between_the_crystals": {"Ru": [-0.03, 0.02]}, "in_the_lower_crystal": {"Ru": 0.0}}}, "structure": {"repeat_in_the_plane_A": [[2.7041, 0.0, 0.0], [-1.352, 21.4399, 0.0]], "lower_crystal": {"fills_the_heights_below_A": 3.414, "vectors_A": [[-2.7041, 0.0, 0.0], [-1.3521, -21.4399, 0.0], [0.0, -4.2368, 0.4656]], "atoms_A": [["Ru", 0.0, 8.278, 8.264], ["Ru", 1.352, 6.245, 9.272]]}, "atoms_between_A": [["Ru", 0.0, 7.763, 3.612], ["Ru", 1.352, 14.204, 3.683], ["Ru", 0.0, 3.528, 4.083], ["Ru", 1.352, 9.965, 4.145], ["Ru", 1.352, 20.736, 4.544], ["Ru", 1.352, 5.727, 4.622], ["Ru", 1.352, 16.494, 4.999], ["Ru", 1.352, 1.498, 5.091], ["Ru", 1.352, 12.252, 5.459], ["Ru", 0.0, 18.7, 5.544], ["Ru", 1.352, 8.013, 5.927], ["Ru", 0.0, 14.459, 6.007], ["Ru", 1.352, 3.781, 6.408], ["Ru", 0.0, 10.22, 6.47], ["Ru", 0.0, 20.991, 6.866], ["Ru", 0.0, 5.981, 6.951], ["Ru", 0.0, 16.75, 7.318], ["Ru", 0.0, 1.755, 7.425], ["Ru", 0.0, 12.509, 7.787], ["Ru", 1.352, 18.958, 7.866], ["Ru", 0.0, 8.267, 8.255], ["Ru", 1.352, 14.713, 8.33], ["Ru", 0.0, 4.039, 8.755], ["Ru", 1.352, 10.474, 8.791], ["Ru", 1.352, 21.253, 9.201], ["Ru", 1.352, 6.233, 9.285], ["Ru", 1.352, 17.004, 9.641], ["Ru", 1.352, 2.016, 9.77], ["Ru", 1.352, 12.765, 10.113], ["Ru", 0.0, 19.213, 10.187], ["Ru", 1.352, 8.518, 10.563], ["Ru", 0.0, 14.964, 10.656], ["Ru", 0.0, 10.727, 11.115], ["Ru", 1.352, 4.297, 11.103], ["Ru", 1.352, 0.075, 11.529], ["Ru", 0.0, 6.481, 11.623], ["Ru", 0.0, 17.249, 11.954], ["Ru", 0.0, 2.285, 12.119], ["Ru", 0.0, 13.007, 12.439], ["Ru", 1.352, 19.473, 12.489], ["Ru", 0.0, 8.766, 12.87], ["Ru", 1.352, 15.209, 12.987], ["Ru", 1.352, 10.985, 13.432], ["Ru", 0.0, 4.559, 13.476], ["Ru", 0.0, 0.361, 13.86], ["Ru", 1.352, 6.727, 13.979], ["Ru", 1.352, 17.512, 14.251], ["Ru", 1.352, 2.576, 14.49], ["Ru", 1.352, 13.22, 14.801], ["Ru", 0.0, 19.741, 14.784], ["Ru", 1.352, 9.0, 15.072], ["Ru", 0.0, 15.438, 15.314], ["Ru", 0.0, 11.093, 15.891], ["Ru", 1.352, 4.881, 15.9], ["Ru", 1.352, 0.645, 16.193], ["Ru", 0.0, 7.095, 16.348], ["Ru", 0.0, 17.7, 16.514], ["Ru", 0.0, 2.891, 16.891], ["Ru", 0.0, 13.543, 17.056], ["Ru", 1.352, 20.003, 17.029], ["Ru", 1.352, 9.069, 17.509], ["Ru", 1.352, 15.651, 17.748], ["Ru", 1.352, 11.601, 18.052], ["Ru", 0.0, 5.287, 18.461], ["Ru", 0.0, 0.868, 18.512], ["Ru", 1.352, 18.046, 18.697], ["Ru", 1.352, 3.094, 19.256], ["Ru", 0.0, 20.204, 19.289], ["Ru", 0.0, 9.792, 19.542], ["Ru", 0.0, 14.007, 19.67], ["Ru", 1.352, 7.408, 19.671], ["Ru", 1.352, 11.834, 20.535], ["Ru", 0.0, 18.132, 20.785], ["Ru", 1.352, 0.878, 20.831], ["Ru", 1.352, 15.896, 20.873], ["Ru", 1.352, 5.122, 20.945], ["Ru", 1.352, 20.201, 21.579], ["Ru", 0.0, 2.983, 21.681], ["Ru", 1.352, 9.397, 21.725], ["Ru", 0.0, 7.171, 22.024], ["Ru", 1.352, 13.689, 22.218], ["Ru", 0.0, 11.476, 22.759], ["Ru", 1.352, 17.913, 22.947], ["Ru", 0.0, 0.732, 23.195], ["Ru", 0.0, 15.69, 23.232], ["Ru", 0.0, 4.96, 23.42], ["Ru", 0.0, 19.972, 23.847], ["Ru", 0.0, 9.145, 24.019], ["Ru", 1.352, 2.777, 24.075], ["Ru", 1.352, 6.956, 24.496], ["Ru", 0.0, 13.411, 24.538], ["Ru", 1.352, 11.19, 25.076], ["Ru", 0.0, 17.645, 25.156], ["Ru", 1.352, 0.49, 25.517], ["Ru", 1.352, 15.429, 25.594], ["Ru", 1.352, 4.708, 25.829], ["Ru", 1.352, 19.709, 26.121], ["Ru", 1.352, 8.906, 26.348], ["Ru", 0.0, 2.523, 26.445], ["Ru", 0.0, 6.721, 26.862], ["Ru", 1.352, 13.144, 26.875], ["Ru", 0.0, 10.939, 27.392], ["Ru", 1.352, 17.389, 27.417], ["Ru", 0.0, 0.225, 27.835], ["Ru", 0.0, 15.177, 27.905], ["Ru", 0.0, 4.455, 28.205], ["Ru", 0.0, 19.444, 28.403], ["Ru", 0.0, 8.659, 28.691], ["Ru", 1.352, 2.258, 28.79], ["Ru", 0.0, 12.89, 29.2], ["Ru", 1.352, 6.47, 29.231], ["Ru", 0.0, 17.135, 29.71], ["Ru", 1.352, 10.688, 29.729], ["Ru", 0.0, 21.399, 30.15], ["Ru", 1.352, 14.924, 30.228], ["Ru", 1.352, 4.193, 30.563], ["Ru", 1.352, 19.181, 30.709], ["Ru", 1.352, 8.41, 31.035], ["Ru", 0.0, 1.991, 31.135], ["Ru", 1.352, 12.637, 31.525], ["Ru", 0.0, 6.214, 31.583], ["Ru", 1.352, 16.881, 32.012], ["Ru", 0.0, 10.435, 32.066], ["Ru", 1.352, 21.135, 32.466], ["Ru", 0.0, 14.671, 32.543], ["Ru", 0.0, 3.93, 32.906], ["Ru", 0.0, 18.925, 33.008], ["Ru", 0.0, 8.156, 33.379], ["Ru", 1.352, 1.729, 33.458], ["Ru", 0.0, 12.388, 33.853], ["Ru", 1.352, 5.958, 33.915]], "upper_crystal": {"fills_the_heights_above_A": 34.124, "vectors_A": [[2.7041, 0.0, 0.0], [1.3521, 21.4399, 0.0], [0.0, 4.2368, 0.4656]], "atoms_A": [["Ru", 1.352, 13.162, 26.869], ["Ru", 0.0, 15.195, 27.878]]}}, "notes_on_the_results": {"doubts": ["In the transmission's longer slab r²SCAN leaves a force of 0.12 eV/Å on a relaxed atom."]}, "run_times": ["r²SCAN relaxation between two leads, in our DFT code (191 atoms): 1,947 s on 32 vCPUs (Intel Xeon).", "r²SCAN transmission in our DFT code (259 atoms): 453 s on one H100.", "PBEsol transmission in our DFT code (259 atoms): 497 s on one H100.", "LAK transmission in our DFT code (259 atoms): 513 s on one H100."]}